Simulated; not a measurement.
{"formula": "Sc2Te3", "space_group": "R-3", "property": "Seebeck coefficient against doping and temperature", "of": {"carriers": "holes"}, "method": {"name": "Boltzmann equation at a constant relaxation time, on HSE06's bands with spin–orbit coupling, as our own script fitted them to its levels and r²SCAN's", "program": "The DFT code and BoltzTraP2 26.3.1", "known_error": "In our tests on 16 doped crystals with gaps under 1 eV in r²SCAN, it missed 66 measured coefficients by 20 μV/K in the median, and nine in ten by under 70."}, "notes": ["BoltzTraP2 interpolated the bands from 332 k-points that symmetry leaves distinct, and misses further points near the edges by about 1 meV.", "The undoped values hang on the gap, and the coefficient above all on the assumption that electrons and holes have the same relaxation time. At 300 K they hold only for a perfect crystal, since a real one's defects can outnumber so few carriers. At 300 K the coefficient can be tens of μV/K off, since the sums count no state over 18 kT from the Fermi level.", "Each mass is that of one parabolic band with as many holes and the same conductivity or Seebeck coefficient. Those are of the holes alone, and count the undoped crystal's own among them.", "The values without an axis are for grains of all orientations side by side.", "While one sign of carrier conducts, the coefficient depends on how the relaxation time changes with energy, and not on its length. The second set of values has scattering in proportion to the density of states, which in doped crystals missed measurements by more, nearly always falling short, and sometimes had the wrong sign.", "The highest power factor is sought among the dopings of 10¹⁷ to 10²¹ per cm³ that give the coefficient the carriers' own sign, and leave the Fermi level within 0.5 eV of the gap.", "Doping only moves the Fermi level in the static crystal's bands, which is crude at 10²¹ per cm³. Phonon drag and polarons are left out, and whether the crystal can be so doped or so heated isn't calculated.", "The remaining notes are on the crystal's structure and ground state.", "The ground state's two gaps alone don't show whether spin–orbit coupling has inverted the bands.", "Without spin–orbit coupling, a narrow gap in r²SCAN+rVV10 of a compound of Sb, Te, Hg or Tl can be too wide as well as too narrow.", "With spin–orbit coupling a gap in r²SCAN+rVV10 is usually too narrow, unless the bands are inverted, so it needn't be nearer the real one than the gap without."], "caution": "Some of these results are doubtful; see the notes after them.", "values": {"net_doping_per_cm3": [1e+18, 1e+19, 1e+20, 1e+21], "seebeck_coefficient_microvolt_per_K": {"300 K": [342, 170, 55, null], "600 K": [405, 260, 103, null], "900 K": [220, 277, 144, null]}, "seebeck_coefficient_with_scattering_by_density_of_states_microvolt_per_K": {"300 K": [255, 103, 25, null], "600 K": [359, 187, 54, null], "900 K": [296, 231, 82, null]}, "seebeck_coefficient_by_axis_microvolt_per_K": {"a": {"300 K": [333, 164, 55, null], "600 K": [392, 256, 104, null], "900 K": [187, 269, 145, null]}, "c": {"300 K": [368, 184, 54, null], "600 K": [440, 267, 102, null], "900 K": [314, 297, 141, null]}}, "conductivity_over_relaxation_time_1e18_per_ohm_m_s": {"300 K": [0.12, 1.1, 9.7, null], "600 K": [0.12, 1.1, 9.2, null], "900 K": [0.54, 1.1, 8.7, null]}, "conductivity_over_relaxation_time_by_axis_1e18_per_ohm_m_s": {"a": {"300 K": [0.14, 1.2, 10, null], "600 K": [0.14, 1.1, 9.8, null], "900 K": [0.6, 1.2, 9.2, null]}, "c": {"300 K": [0.086, 0.92, 8.6, null], "600 K": [0.1, 0.9, 8.2, null], "900 K": [0.42, 0.96, 7.6, null]}}, "undoped_seebeck_coefficient_microvolt_per_K": {"300 K": 480, "600 K": 264, "900 K": 195}, "undoped_seebeck_coefficient_with_scattering_by_density_of_states_microvolt_per_K": {"300 K": 882, "600 K": 444, "900 K": 304}, "undoped_seebeck_coefficient_by_axis_microvolt_per_K": {"a": {"300 K": 399, "600 K": 209, "900 K": 157}, "c": {"300 K": 803, "600 K": 443, "900 K": 307}}, "undoped_conductivity_over_relaxation_time_1e18_per_ohm_m_s": {"300 K": 8.6e-05, "600 K": 0.05, "900 K": 0.5}, "undoped_conductivity_over_relaxation_time_by_axis_1e18_per_ohm_m_s": {"a": {"300 K": 0.0001, "600 K": 0.058, "900 K": 0.56}, "c": {"300 K": 5.2e-05, "600 K": 0.036, "900 K": 0.38}}, "undoped_carriers_of_each_sign_per_cm3": {"300 K": 560000000000000.0, "600 K": 3.7e+17, "900 K": 4.1e+18}, "fermi_level_below_the_valence_band_top_eV": {"300 K": [-0.03, 0.05, 0.21, null], "600 K": [-0.12, 0.0, 0.19, null], "900 K": [-0.13, -0.06, 0.17, null]}, "conductivity_mass_in_electron_masses": {"300 K": [0.23, 0.25, 0.29, null], "600 K": [0.26, 0.27, 0.3, null], "900 K": [0.29, 0.29, 0.33, null]}, "seebeck_mass_in_electron_masses": {"300 K": [0.31, 0.34, 0.4, null], "600 K": [0.36, 0.37, 0.4, null], "900 K": [0.39, 0.39, 0.41, null]}, "highest_power_factor_over_relaxation_time_1e10_W_per_m_K2_s": {"300 K": 3.6, "600 K": 10, "900 K": 18}, "doping_at_that_power_factor_per_cm3": {"300 K": 3e+19, "600 K": 6e+19, "900 K": 1e+20}, "seebeck_coefficient_at_that_power_factor_microvolt_per_K": {"300 K": 115, "600 K": 134, "900 K": 137}, "gap_of_these_bands_eV": 0.56}, "structure": {"cell": {"a": 7.14, "c": 20.356}, "sites": [["Sc", "3a", 0, 0, 0], ["Sc", "3b", 0, 0, 0.5], ["Sc", "6c", 0, 0, 0.1719], ["Te", "18f", -0.0012, 0.3382, 0.2501]], "relaxed_in": "r²SCAN+rVV10", "starting_structure": "a calculated one from the Open Quantum Materials Database"}, "ground_state": {"method": "r²SCAN+rVV10", "program": "dft", "energy_above_hull_meV_per_atom": 0, "magnetic_order": "none"}, "notes_on_the_results": {"notes": ["The bands are r²SCAN's, corrected by a fit to HSE06's own levels at 34 k-points. Near the edges the fit misses a point that is left out of it by about 2 meV, on average.", "The bands have a gap of 0.56 eV, against a gap of 0.21 eV in r²SCAN with spin–orbit coupling. HSE06 was made self-consistent on a thin k-mesh, which can widen a narrow gap by about 0.05 eV.", "Within 0.3 eV of their top, the valence bands have maxima at Γ (one valley) and at Γ (one valley, 0.04 eV lower).", "The undoped crystal's own electrons and holes change the coefficient by 10 μV/K or more up to 10¹⁸ per cm³ at 600 K and up to 10¹⁹ at 900 K, and the second set's often at heavier doping and lower temperature too. Those values hang on the gap, and on giving electrons and holes the same relaxation time.", "A null Seebeck coefficient at one doping is where the Fermi level would lie over 0.5 eV beyond the gap, which wasn't calculated."]}, "run_times": {"this_property": ["r²SCAN single point, 2 runs (10 atoms): 6 s (50 k-points) and 11 s (162 k-points) on 4 vCPUs (AMD EPYC).", "r²SCAN single point with band energies (10 atoms, 98 k-points, bands at 89 k-points): 10 s on 16 vCPUs (AMD EPYC).", "r²SCAN single point with band energies, 2 runs (10 atoms, 98 k-points): 10 s (bands at 31 k-points) and 11 s (bands at 19 k-points) on 4 vCPUs (AMD EPYC).", "r²SCAN+SOC single point with band energies, 9 runs (10 atoms, 4×4×4 k-mesh): from 6 s (bands at 4 k-points) to 38 s (bands at 60 k-points) on 16 vCPUs, summing to 3.0 min.", "Gaussian-process model of a hybrid's correction to the bands, 3 runs: 1 to 2 s each on 4 vCPUs (AMD EPYC), summing to 5 s.", "HSE06+SOC single point with band energies, 2 runs (10 atoms, 16 k-points, light settings): 1.7 min (bands at 12 k-points) and 8.7 min (bands at 18 k-points) on 16 vCPUs.", "BoltzTraP2, band interpolation and Boltzmann transport (10 atoms, 8 bands, 332 irreducible k-points): 22 s on 4 vCPUs (AMD EPYC).", "BoltzTraP2, band interpolation and search for valleys (10 atoms, 8 bands, 332 irreducible k-points): 17 s on 4 vCPUs (AMD EPYC).", "Together these used 3.7 vCPU-hours."]}}